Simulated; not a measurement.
{"formula": "Y2RuPd", "space_group": "P4/mmm", "property": "Bader charges", "method": {"name": "r²SCAN, with Bader's analysis of the density", "program": "our DFT code", "known_error": "In our tests on over 100 crystals, our DFT code's and VASP's mean charges of an element differed by 0.01 e in the median, and by about 0.3 e at most, in perchlorates, where our DFT code's match a calculation with all the electrons."}, "notes": ["A Bader charge is not an oxidation state: in a salt it's usually smaller, and in an alloy it also counts how the atoms share the space.", "Our own script averages the atoms' charges, and gives any maximum of the density on a bond between two like atoms of a non-metal or metalloid to those atoms.", "Electrons between the atoms, as in an electride, count as an atom's unless the density has a maximum there."], "structure": {"cell": {"a": 4.855, "c": 3.457}, "sites": [["Y", "2e", 0, 0.5, 0.5], ["Ru", "1a", 0, 0, 0], ["Pd", "1c", 0.5, 0.5, 0]], "relaxed_in": "r²SCAN", "starting_structure": "a calculated one from the Open Quantum Materials Database"}, "values": {"mean_charges_e": {"Y": 1.58, "Ru": -1.65, "Pd": -1.51}, "mean_basin_volumes_Å3": {"Y": 14.8, "Ru": 26.6, "Pd": 25.2}}, "ground_state": {"method": "r²SCAN", "program": "our DFT code", "energy_above_hull_meV_per_atom": 43, "magnetic_order": "none"}, "notes_on_the_results": {"notes": ["The remaining notes are on the crystal's structure and ground state.", "The crystal lies 43 meV per atom above another structure of this formula, one from OQMD in space group P4/mmm too but with its atoms arranged differently."]}, "run_times": {"this_property": ["Our DFT code, r²SCAN single point with Bader charges (4 atoms, 2,560 k-points): 22 s on 4 vCPUs (Intel Xeon)."]}}